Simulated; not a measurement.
{"formula": "Ba2Mg2Ag", "space_group": "C2/c", "property": "orbital make-up of the electronic states", "method": {"name": "r²SCAN, with Löwdin's projections of the states", "program": "our DFT code", "known_error": "In our tests on 61 crystals, our DFT code and VASP agreed within 0.05 eV on a centre and 1 point on a share nine times in ten, but another choice of orbitals often changes a share by 10 to 60% of itself, and typically moves a centre by 0.1 eV, or by 0.3 for an early metal's d and 0.7 for a metal's p."}, "notes": ["Our DFT code projects the states on free atoms' orbitals, made orthogonal by Löwdin's method, and our own script averages over energy, so counts and shares are approximate.", "A shell's centre is the mean energy of the middle 80% of its filled states, over all its element's atoms, and its marks are the means around their 10% and 90% points. Its count includes its share of the bonds, so a formally empty shell has one too.", "Energies are from the Fermi level, and states are counted down to −12 eV, or −17 for Ba 5p. A shell may have gaps between its marks, so its centre is a mean and needn't be a level. Weight in a distant band can pull a mark far out, and the centre too.", "Densities of states are of both spins, and are converged to about 5%, except beside narrow peaks and in dips. Those at the Fermi level are averaged over about 0.1 eV, so beside a steep edge they take in its tail.", "The rest of the states lies in shells that aren't named, such as most elements' outer s, or in no orbital, as between the atoms. Most metals' empty p shells aren't projected on, so their neighbours' counts and shares take in part of that weight.", "The empty d shell of Ba is projected on for the shares, and not for the counts.", "The d shell of Ba is wide enough to take in part of the neighbours' states, so its weight at the Fermi level can be too high.", "These states are calculated without spin–orbit coupling, which would split Ba 5p."], "caution": "The crystal's structure or ground state is in some doubt; see the notes after the results.", "values": {"filled_shells": {"Ba 5p": {"electrons_per_atom": 6.0, "centre_eV": -14.35, "lower_mark_eV": -14.6, "upper_mark_eV": -14.2}, "Ag 4d": {"electrons_per_atom": 9.9, "centre_eV": -4.87, "lower_mark_eV": -5.1, "upper_mark_eV": -4.7}}, "states_at_the_fermi_level_per_eV_per_atom": 0.87, "mean_states_per_eV_per_atom_in_ranges_from_the_fermi_level": {"−1.5 to 0 eV": 0.58, "−0.3 to 0 eV": 0.89, "0 to 0.3 eV": 0.81, "0 to 1.5 eV": 0.87}, "shares_at_the_fermi_level_percent": {"Ba 5d": 61, "Ag 4d": 1, "the rest": 38}, "states_at_the_fermi_level_per_eV_per_atom_of_its_element": {"Ba 5d": 1.33, "Ag 4d": 0.033}}, "structure": {"cell": {"a": 12.447, "b": 7.495, "c": 8.038, "beta": 109.32}, "sites": [["Ba", "8f", 0.1647, 0.0814, 0.1395], ["Mg", "8f", 0.0848, 0.3856, 0.4555], ["Ag", "4e", 0, 0.693, 0.25]], "relaxed_in": "r²SCAN", "starting_structure": "a calculated one from the Alexandria database"}, "ground_state": {"method": "r²SCAN", "program": "our DFT code", "energy_above_hull_meV_per_atom": 63, "magnetic_order": "ferromagnetic", "kind_of_order_is_decided_in_this_method": false}, "notes_on_the_results": {"notes": ["Within 1.5 eV of the Fermi level the density of states, per eV and atom and averaged over about 0.1 eV, is highest (1.04) at +1.10 eV. Within 1.5 eV of the Fermi level it is lowest (0.39) at −0.85 eV.", "The remaining notes are on the crystal's structure and ground state.", "The magnetic order is undecided, since a rougher run with opposed spins, which are slight within the atomic spheres, ended near or below parallel spins and wasn't followed up. DFT often gives a metal weak moments that the real one lacks, so this one's may not be real."]}, "run_times": {"this_property": ["Our DFT code, r²SCAN single point with density of states, 2 runs (10 atoms, 180 k-points, 1,089-point k-mesh for the density of states, spin-polarised): 1.9 to 2.8 min each on 16 vCPUs (AMD EPYC).", "Of these, the runs added for the analysis of the shells (methods run: r²SCAN) used 45 vCPU-minutes.", "Of these, the runs added for the analysis of the Fermi level (methods run: r²SCAN) used 30 vCPU-minutes.", "A calculation may also rest on runs that weren't added for it."]}}